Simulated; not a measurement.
{"formula": "RbMgNpTe3", "space_group": "Cmcm", "property": "effective masses", "method": {"name": "r²SCAN+rVV10 without spin–orbit coupling or phonons, as the bare bands' conductivity masses, averaged over each edge's carriers at 300 K", "program": "The DFT code and BoltzTraP2 26.3.1", "known_error": "We have no test on magnets or on bands as narrow as its electrons', whose masses depend strongly on the functional, and whose real carriers often hop as small polarons."}, "notes": ["A carrier's mass is the harmonic mean over directions.", "The distance to the next band is the least at one k-point, among the states within 0.1 eV of the edge.", "A density-of-states mass is that of one band with both spins which would hold as many carriers.", "The moments are held in their order, which a real crystal may have lost at 300 K. Another order, even of nearly the same energy, can halve or double a heavy mass.", "In reality an actinide's 5f bands are much changed by spin–orbit coupling and by correlation, which are left out, so the figures for any edge that is made of them are only a rough guide.", "Coordinates of k are in the reciprocal axes of the conventional cell.", "The remaining notes are on the crystal's structure and ground state.", "A partly filled 5f shell has several states in r²SCAN, and a calculation can end in one that is up to 0.1 eV per atom above the lowest, with another gap and another ranking of the magnetic orders.", "The ground state's moments on neptunium are the spins alone, without the orbital moments that spin–orbit coupling brings. The real moments on neptunium, and their order, may be quite different, or they may vanish.", "The ground state's two gaps alone don't show whether spin–orbit coupling has inverted the bands.", "With moments on an open 5f shell, the gap in r²SCAN+rVV10 was typically one to two thirds of HSE06's in our tests, both without spin–orbit coupling, which may narrow them.", "With spin–orbit coupling a gap in r²SCAN+rVV10 is usually too narrow, unless the bands are inverted, so it needn't be nearer the real one than the gap without.", "r²SCAN+rVV10 can choose the wrong magnetic order, or give one to a crystal that really has none."], "caution": "Some of these results are doubtful; see the notes after them.", "values": {"electron_mass_mₑ": 3.6, "electron_masses_by_direction_mₑ": {"along c": 2.5, "along a": 2.5, "along b": 22}, "electron_density_of_states_mass_mₑ": 3.8, "effective_density_of_conduction_states_at_300_K_per_cm3": 1.8e+20, "conduction_bottom_at": "zone-boundary point k = (0, 1, 0)", "distance_to_the_next_conduction_band_of_its_spin_eV": 0.0, "distance_to_the_conduction_bottom_of_the_other_spin_eV": 0.45, "hole_mass_mₑ": 0.67, "hole_masses_by_direction_mₑ": {"along a": 0.24, "along b": 4.0, "along c": 19}, "hole_density_of_states_mass_mₑ": 1.2, "effective_density_of_valence_states_at_300_K_per_cm3": 3.4e+19, "valence_top_at": "Γ", "distance_to_the_next_valence_band_of_its_spin_eV": 0.0, "distance_to_the_valence_top_of_the_other_spin_eV": 1.05}, "structure": {"cell": {"a": 4.599, "b": 15.884, "c": 12.049}, "sites": [["Rb", "4c", 0, 0.2528, 0.25], ["Mg", "4c", 0, 0.5372, 0.25], ["Np", "4a", 0, 0, 0], ["Te", "4c", 0, 0.9324, 0.25], ["Te", "8f", 0, 0.3692, 0.5576]], "relaxed_in": "r²SCAN+rVV10", "starting_structure": "a calculated one from the Open Quantum Materials Database"}, "ground_state": {"method": "r²SCAN+rVV10", "program": "dft", "energy_above_hull_meV_per_atom": 12, "magnetic_order": "ferromagnetic", "kind_of_order_is_decided_in_this_method": false}, "notes_on_the_results": {"notes": ["Spin–orbit coupling, which is left out, takes much of r²SCAN+rVV10's gap, so the real masses may be far from these, and even several times lighter.", "The remaining notes are on the crystal's structure and ground state.", "The magnetic order is undecided, since the lowest states are too close to rank with confidence.", "The gap depends on the order: in r²SCAN+rVV10 and on the same k-points, another state, with opposed spins and no net moment, has a gap that is 0.07 eV wider."]}, "run_times": {"this_property": ["r²SCAN+rVV10 single point with band energies, 6 runs (12 atoms, 96 k-points, spin-polarised): from 1.8 min (bands at 34 k-points) to 6.0 min (bands at 253 k-points) on 16 vCPUs (Intel Xeon), summing to 27 min.", "BoltzTraP2, band interpolation and Boltzmann transport (12 atoms, 11 bands, 700 irreducible k-points): 15 s on 4 vCPUs (Intel Xeon).", "Together these used 7.3 vCPU-hours."]}}